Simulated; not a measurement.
{"title": "Selective deposition: binding and first reactions of Mo(CO)₆ [hexacarbonylmolybdenum] on α-cristobalite SiO₂(101) with 4.9 NH₂ per nm²", "notation": "A star marks what is bound to the surface. CO is carbonyl.", "series": [{"series": "Selective deposition: Mo(CO)₆ [hexacarbonylmolybdenum] on each surface", "what_changes": "the surface"}, {"series": "Selective deposition: each precursor on α-cristobalite SiO₂(101) with 4.9 NH₂ per nm²", "what_changes": "the precursor"}], "method": {"slab": "The slab was cut from the bulk crystal, with two sheets of tetrahedra. Its lowest layers are held at the bulk's places, and their cut bonds are capped with H. Its top was annealed with the learned potential PET-MAD-S 1.6, and r²SCAN+rVV10 then chose among several forms. For this record DFT relaxed all but the 40 held atoms of the slab's 120 (Si₃₂N₈H₂₄O₅₆), in a periodic cell of 12.86 by 12.86 Å at 99° (1.63 nm²) that is 30 Å high.", "dft": "Plane-wave PAW DFT, with a cutoff of 540 eV (around which the plane waves fade out), the Γ point alone, Gaussian smearing of 0.01 eV and a dipole correction. Each gas is one molecule in a box, at the same cutoff. Structures were converged on r²SCAN+rVV10's own forces, to 0.03 eV/Å unless a doubt says otherwise, by our optimiser, in which a learned potential only chooses the next point. Each energy is then a single point with a search for lower electronic states, magnetic ones included. The values in HSE06-D3(BJ), optB88-vdW, rev-vdW-DF2 and ωB97M-V are such single points on r²SCAN+rVV10's structures, and not those methods' own minima or saddles.", "search_for_poses": "Poses of the whole molecule were proposed by the learned potential PET-MAD-S 1.6.0 and another learned potential, from 240 starts and by brief heating. DFT relaxed 6 of the lowest. The bound state is the lowest that stayed whole, of those and of the reactions' own starts, and a lower one may exist.", "search_for_reactions": "The sorts of reaction were chosen by rule, from the molecule's groups and the face's sites. Each was searched with the potential PET-MAD (PET-MAD-S 1.6, learned from r²SCAN without spin), with D3(BJ) added, from many docked starts at a few sites of each kind and from the lowest poses, by climbing from half-made bonds and by driving them. A second search with a learned potential proposed further paths. DFT followed the likeliest paths of the likeliest sorts, going by their tops and by how firmly their products are held. A product is its own path's, and a lower one may lie at another site. A saddle has a negative curvature in DFT, and was followed down on both sides. No barrier was searched for between the gas, the bound state and a path's own start. A lower path, or another reaction altogether, may exist.", "warnings": "The optimiser's points go through the program's interface for dynamics, which can warn of a trajectory's energy whenever the search jumps to an unrelated structure. A real change of electronic state at a given structure shows against its single point, and is then listed as a doubt.", "states": "All of these are r²SCAN+rVV10's, unless a key names another method. An atom's number is its place in the cell, and a bonded neighbour is any atom within about 1.3 times the sum of the covalent radii, which at a saddle can be a mere contact. Energies count from the surface before the step, with any arriving gas far away. An imaginary wavenumber is from DFT's curvature along a direction that the optimiser's model gave, so its size is a lower limit. A slab's gap and edges are those of the whole thin slab at its k-points, surface states and underside included, so they aren't the material's own. Where a molecule has no bound empty level, its LUMO is a state of its box. The dipole is the whole cell's, and is positive where its positive end is on top. Lists of vibrations hold the other atoms still, and so can give a smaller imaginary one. Positions are those of the molecule and the atoms that hold it, with the vacuum along +z."}, "known_errors": ["This method's transition states missed our check against measurements: r²SCAN+rVV10 put 18 of 19, mostly of small molecules on silicon and metals, lower against the gas than experiments do, and was off by 0.38 eV on average (76% of their mean size, or 3.7 decades in a rate at 250 °C), and rev-vdW-DF2 by 0.30 eV (59%). A second check judged r²SCAN+rVV10's mean errors by pass marks that we fixed beforehand. Its measurements are mostly of small molecules, and its desorptions mostly of weakly bound ones, near 200 K. The 55 free-energy barriers to desorption from metals were 22% off, mostly too high, which passes, but is no better than guessing one value for all (rev-vdW-DF2 was 30% off, mostly too low, and misses). Without Au and Ag r²SCAN+rVV10's error is 32%, which would miss. The 31 on bare oxides and graphite were 18% off, which passes (rev-vdW-DF2 was 29% off, and misses). The 20 prefactors of desorption were 1.5 decades off, mostly too high, which only just passes, but is no better than guessing one value for all. The 16 free-energy barriers to a first reaction on metals were 26% off, mostly too low, which misses (rev-vdW-DF2 was 26% off, mostly too low, and misses). The 14 free-energy barriers to a layer's decomposition on metals were 51% off, mostly too high, which misses, and is no better than guessing one value for all (rev-vdW-DF2 was 50% off, and misses). The worst was four times too high, in a perfect layer that left its fragments no free site, and 3 more layers gave no value. The 10 chances that a precursor reacts at a collision were 4.2 decades off, too high in 8, which misses, and is no better than guessing one value for all (rev-vdW-DF2 was 4.0 decades off, too high in 8, and misses). About half of those references are our estimates from the dose that saturates a face, whereas the calculation is for its best site. The 12 chances that H₂ or CH₄ reacts at a collision with a metal were 1.6 decades off, too high in 12, which passes (rev-vdW-DF2 was 1.0 decades off, too high in 10, and passes). The 43 full layers' densities were 27% off, which misses. On metals the outcome was right for 42 of 43 molecules that react on heating, and 18 of 27 that leave whole, which misses. Another 5 of its slowest cases hadn't ended. No rate was checked for a precursor of Mo, Ru or Hf, on a native oxide, or for any precursor on a layer.", "In r²SCAN+rVV10, 39 bound states moved by 0.02 eV on average (1% of the binding), and by 0.2 eV at most. The tops of 34 fastest reactions moved by 0.11 eV (11% of the barrier): four were lower by 0.1 to 0.5 eV, and three were higher, the worst by 0.8 and 1.2 eV. Once a slower reaction's top fell by 0.5 eV, which made it the fastest. Both searches share their potentials and their rules for sites, so they can miss the same path.", "Outside the rates, energies are electronic ones, extrapolated to no smearing, with no zero-point, thermal or entropy terms and no spin–orbit coupling. They hold for this slab and coverage, and the slab's size wasn't varied for this case.", "The face is one ideal slab, without steps, defects or impurities other than any that its description names, and it carries one such molecule in each cell.", "These are calculated steps on ideal slabs, and no forecast of whether or where a film grows, even where the methods agree. A rule that we built on such steps called 22 of 50 published cases of selective deposition rightly (44%), where always saying “no selectivity” gets 25.", "The aminated cristobalite slab isn't in its lowest form. The values here count from the slab as it was prepared, unless they say otherwise. We didn't test whether a state has taken a lower form."], "doubts": ["Some of these results are doubtful; see the notes after them."], "binding": {"value": {"quantity": "adsorption energy, which is negative where it binds. With its sign turned it's the barrier to desorption, if none lies in the way of adsorption", "eV": {"r²SCAN+rVV10": -0.52, "HSE06-D3(BJ)": -0.56, "optB88-vdW": -0.62, "rev-vdW-DF2": -0.38, "ωB97M-V": -0.53}, "agreement": "The slab's 5 methods with dispersion agree on the sign, and span 0.24 eV, or 46% of r²SCAN+rVV10's value."}, "relaxed_poses_above_the_lowest_in_r²SCAN+rVV10_eV": "0.00, 0.00, 0.00, 0.04, 0.07 (it reacted), 0.07 (it reacted). These are the relaxations' own energies, before any search for a lower magnetic state.", "held_by": "no bond or hydrogen bond, going by distances", "shortest_distances_Å": {"its O to the face's H": 2.61}, "states": {"the surface alone": {"bonded_neighbours_Å": {"H107": "N99 1.01", "H116": "N112 1.01"}, "bader_charges_e": {"H107": 0.38, "H116": 0.41}, "gap_eV": {"r²SCAN+rVV10": 5.43, "HSE06-D3(BJ)": 6.09}, "band_edges_from_the_vacuum_eV": {"r²SCAN+rVV10": {"highest_filled": -5.94, "lowest_empty": -0.5}, "HSE06-D3(BJ)": {"highest_filled": -6.7, "lowest_empty": -0.61}}, "dipole_e_Å": 1.29}, "the free molecule": {"bonded_neighbours_Å": {"Mo121": "C130 2.05, C122 2.05, C128 2.05, C126 2.05, C124 2.05, C132 2.05", "O125": "C124 1.14", "O127": "C126 1.14"}, "bader_charges_e": {"Mo121": 1.45, "O125": -1.18, "O127": -1.18}, "homo_lumo_gap_eV": {"r²SCAN+rVV10": 3.91, "HSE06-D3(BJ)": 4.64}}, "the bound molecule": {"bonded_neighbours_Å": {"H107": "N99 1.01", "H116": "N112 1.01", "Mo121": "C128 2.04, C122 2.05, C124 2.05, C130 2.06, C132 2.06, C126 2.07", "O125": "C124 1.14", "O127": "C126 1.14"}, "bader_charges_e": {"H107": 0.38, "H116": 0.42, "Mo121": 1.46, "O125": -1.19, "O127": -1.18, "sum over the atoms from the gas": -0.04}, "gap_eV": {"r²SCAN+rVV10": 3.64, "HSE06-D3(BJ)": 4.48}, "dipole_e_Å": 0.91}}, "vibrations": {"method": "r²SCAN+rVV10, harmonic, with imaginary wavenumbers written as negative", "moving_atoms": "C6MoO6", "zero_point_energy_less_the_reactants_eV": 0.01, "wavenumbers_per_cm": [2158, 2062, 2059, 2042, 2030, 2025, 620, 618, 618, 529, 528, 526, 486, 483, 480, 425, 409, 407, 389, 387, 384, 343, 341, 339, 103, 92, 88, 86, 81, 79, 66, 63, 59, 44, 35, 34, 24, 22, 12]}, "positions_Å": "N99 6.87 17.63 13.94; H107 6.41 17.17 14.72; N112 10.27 17.86 14.30; H116 9.31 17.75 14.60; Mo121 6.92 13.77 17.07; C122 6.03 14.89 18.53; O123 5.53 15.52 19.35; C124 8.26 15.28 16.75; O125 9.02 16.12 16.62; C126 5.62 14.56 15.68; O127 4.88 15.05 14.97; C128 8.18 12.98 18.48; O129 8.88 12.54 19.27; C130 5.57 12.25 17.44; O131 4.84 11.41 17.66; C132 7.84 12.59 15.65; O133 8.38 11.90 14.92"}, "reactions": [{"sort": "loss of its CO to the gas", "equation": "Mo(CO)₆ → Mo(CO)₅* + CO", "reacting_bonds": {"where_the_path's_search_began": "at an NH₂ bonded to one Si", "bonds_to_form": ["Mo121–N110"], "bonds_to_break": ["Mo121–C126"]}, "outcome": "One saddle was found on the path.", "values": [{"quantity": "barrier, from the bound molecule to the highest saddle", "eV": {"r²SCAN+rVV10": 1.11, "HSE06-D3(BJ)": 1.13, "optB88-vdW": 1.05, "rev-vdW-DF2": 1.08, "ωB97M-V": 1.13}, "agreement": "The slab's 5 methods with dispersion span 0.08 eV, or 7% of r²SCAN+rVV10's value."}, {"quantity": "energy of the highest saddle, from the reactants apart", "eV": {"r²SCAN+rVV10": 0.59, "HSE06-D3(BJ)": 0.56, "optB88-vdW": 0.43, "rev-vdW-DF2": 0.7, "ωB97M-V": 0.6}, "agreement": "The slab's 5 methods with dispersion agree on the sign, and span 0.27 eV, or 46% of r²SCAN+rVV10's value."}, {"quantity": "reaction energy with all the products on the surface, from the reactants apart", "eV": {"r²SCAN+rVV10": -0.08, "HSE06-D3(BJ)": -0.15, "optB88-vdW": -0.22, "rev-vdW-DF2": 0.08, "ωB97M-V": -0.17}, "agreement": "The slab's 5 methods with dispersion disagree on the sign, and span 0.30 eV, about a value near zero."}, {"quantity": "reaction energy with the by-product in the gas, from the reactants apart", "eV": {"r²SCAN+rVV10": 0.04, "HSE06-D3(BJ)": -0.07, "optB88-vdW": -0.1, "rev-vdW-DF2": 0.12, "ωB97M-V": -0.07}, "agreement": "The slab's 5 methods with dispersion disagree on the sign, and span 0.22 eV, about a value near zero."}, {"quantity": "desorption energy of the by-product, which includes the surface's relaxation afterwards, with no barrier searched for", "eV": {"r²SCAN+rVV10": 0.12, "HSE06-D3(BJ)": 0.08, "optB88-vdW": 0.12, "rev-vdW-DF2": 0.04, "ωB97M-V": 0.09}, "agreement": "The slab's 5 methods with dispersion agree on the sign, and span 0.08 eV, or 67% of r²SCAN+rVV10's value."}], "states": [{"state": "the path's start", "is": "a minimum", "energy_eV": -0.52, "lengths_Å": {"Mo121–N110": 4.04, "Mo121–C126": 2.06}, "bonded_neighbours_Å": {"N110": "H118 1.01, H114 1.02, Si82 1.70", "Mo121": "C130 2.05, C128 2.05, C132 2.05, C122 2.06, C126 2.06, C124 2.07", "C126": "O127 1.14, Mo121 2.06"}, "bader_charges_e": {"N110": -1.59, "Mo121": 1.46, "C126": 0.94, "sum over the atoms from the gas": -0.04}, "gap_eV": {"r²SCAN+rVV10": 3.64, "HSE06-D3(BJ)": 4.49}, "dipole_e_Å": 0.91}, {"state": "the saddle", "is": "a saddle", "energy_eV": 0.59, "lengths_Å": {"Mo121–N110": 2.91, "Mo121–C126": 2.69}, "angles_deg": {"C126–Mo121–N110": 64}, "imaginary_wavenumber_per_cm": 138, "bonded_neighbours_Å": {"N110": "H118 1.01, H114 1.02, Si82 1.72", "Mo121": "C128 1.94, C132 2.03, C124 2.05, C130 2.05, C122 2.06, C126 2.69", "C126": "O127 1.13, Mo121 2.69"}, "bader_charges_e": {"N110": -1.57, "Mo121": 1.45, "C126": 1.11}, "gap_eV": {"r²SCAN+rVV10": 2.5, "HSE06-D3(BJ)": 3.22}, "dipole_e_Å": 0.43}, {"state": "the path's end", "is": "a minimum", "energy_eV": -0.08, "lengths_Å": {"Mo121–N110": 2.39, "Mo121–C126": 3.83}, "bonded_neighbours_Å": {"N110": "H118 1.02, H114 1.03, Si82 1.75, Mo121 2.39", "Mo121": "C128 1.96, C124 2.03, C132 2.04, C122 2.05, C130 2.05, N110 2.39", "C126": "O127 1.13"}, "bader_charges_e": {"N110": -1.56, "Mo121": 1.46, "C126": 1.19}, "gap_eV": {"r²SCAN+rVV10": 2.98, "HSE06-D3(BJ)": 3.71}, "dipole_e_Å": 0.22}, {"state": "the surface after the step", "is": "a minimum", "lengths_Å": {"Mo121–N110": 2.34}, "bonded_neighbours_Å": {"N110": "H118 1.02, H114 1.03, Si82 1.75, Mo121 2.34", "Mo121": "C128 1.97, C124 2.03, C122 2.04, C132 2.04, C130 2.05, N110 2.34"}, "bader_charges_e": {"N110": -1.57, "Mo121": 1.46}, "gap_eV": {"r²SCAN+rVV10": 2.99, "HSE06-D3(BJ)": 3.71}, "band_edges_from_the_vacuum_eV": {"r²SCAN+rVV10": {"highest_filled": -5.77, "lowest_empty": -2.78}, "HSE06-D3(BJ)": {"highest_filled": -6.12, "lowest_empty": -2.41}}, "dipole_e_Å": 0.17}, {"state": "the leaving gas", "is": "a molecule of CO", "bonded_neighbours_Å": {"C126": "O127 1.13"}, "bader_charges_e": {"C126": 1.21}, "homo_lumo_gap_eV": {"r²SCAN+rVV10": 7.82, "HSE06-D3(BJ)": 9.19}}], "vibrations_at_its_top": {"method": "r²SCAN+rVV10, harmonic, with imaginary wavenumbers written as negative", "moving_atoms": "C6H2MoNO6", "zero_point_energy_less_the_reactants_eV": -0.0, "wavenumbers_per_cm": [3563, 3378, 2130, 2082, 2037, 2005, 1993, 1982, 1574, 961, 746, 676, 643, 615, 610, 559, 557, 545, 518, 503, 481, 420, 411, 406, 395, 379, 374, 342, 289, 264, 242, 225, 116, 96, 92, 83, 79, 77, 72, 64, 59, 52, 50, 45, 29, 20, 18, -144]}, "positions_Å": {"the saddle": "Si82 3.44 2.79 12.78; N110 3.13 2.13 14.34; H114 2.15 1.88 14.44; H118 3.72 1.35 14.61; Mo121 4.18 3.63 16.61; C122 2.42 2.68 17.09; O123 1.41 2.24 17.39; C124 3.12 5.06 15.60; O125 2.53 5.95 15.19; C126 6.01 2.32 15.13; O127 7.14 2.33 15.05; C128 3.94 4.73 18.18; O129 3.79 5.40 19.11; C130 5.20 2.37 17.86; O131 5.76 1.75 18.65; C132 5.81 4.80 16.29; O133 6.68 5.54 16.20", "the surface after the step": "Si82 3.43 2.76 12.72; N110 3.10 1.95 14.23; H114 2.09 1.73 14.24; H118 3.60 1.07 14.28; Mo121 3.51 3.04 16.27; C122 1.52 2.99 16.73; O123 0.41 3.00 17.02; C124 3.26 4.90 15.49; O125 3.14 5.99 15.14; C128 3.87 3.89 18.01; O129 4.08 4.39 19.03; C130 3.78 1.20 17.13; O131 3.95 0.19 17.64; C132 5.50 3.13 15.83; O133 6.63 3.22 15.63"}}, {"sort": "a reaction in which the face's Si–N bond parts", "equation": "Mo(CO)₆ → MoC₆O₆(NH₂)*, with what it took from the face in brackets", "reacting_bonds": {"where_the_path's_search_began": "as in a pose that reacted while it was relaxed", "bonds_to_form": ["O125–Si82", "C124–N110"], "bonds_to_break": ["Si82–N110"]}, "outcome": "One saddle was found on the path.", "values": [{"quantity": "barrier, from the bound molecule to the highest saddle", "eV": {"r²SCAN+rVV10": 1.52, "HSE06-D3(BJ)": 1.49, "optB88-vdW": 1.55, "rev-vdW-DF2": 1.39, "ωB97M-V": 1.76}, "agreement": "The slab's 5 methods with dispersion span 0.37 eV, or 24% of r²SCAN+rVV10's value."}, {"quantity": "energy of the highest saddle, from the reactants apart", "eV": {"r²SCAN+rVV10": 1.0, "HSE06-D3(BJ)": 0.93, "optB88-vdW": 0.92, "rev-vdW-DF2": 1.01, "ωB97M-V": 1.23}, "agreement": "The slab's 5 methods with dispersion agree on the sign, and span 0.31 eV, or 31% of r²SCAN+rVV10's value."}, {"quantity": "reaction energy with all the products on the surface, from the reactants apart", "eV": {"r²SCAN+rVV10": -0.45, "HSE06-D3(BJ)": -0.53, "optB88-vdW": -0.48, "rev-vdW-DF2": -0.31, "ωB97M-V": -0.21}, "agreement": "The slab's 5 methods with dispersion agree on the sign, and span 0.32 eV, or 71% of r²SCAN+rVV10's value."}], "notes": ["Where two minima follow each other on the path, the saddle between them wasn't located. They can differ in conformation or in bonding."], "states": [{"state": "the saddle", "is": "a saddle", "energy_eV": 1.0, "lengths_Å": {"O125–Si82": 1.92, "C124–N110": 1.46, "Si82–N110": 1.98}, "angles_deg": {"N110–Si82–O125": 66, "Si82–N110–C124": 91}, "imaginary_wavenumber_per_cm": 56, "bonded_neighbours_Å": {"Si82": "O86 1.62, O58 1.64, O80 1.64, O125 1.92, N110 1.98", "N110": "H118 1.02, H114 1.05, C124 1.46, Si82 1.98", "C124": "O125 1.28, N110 1.46, Mo121 2.14", "O125": "C124 1.28, Si82 1.92"}, "bader_charges_e": {"Si82": 3.32, "N110": -1.31, "C124": 0.88, "O125": -1.32, "sum over the atoms from the gas": -0.45}, "gap_eV": {"r²SCAN+rVV10": 3.01, "HSE06-D3(BJ)": 3.78}, "dipole_e_Å": 0.57}, {"state": "the path's end", "is": "a minimum", "energy_eV": -0.45, "lengths_Å": {"O125–Si82": 1.64, "C124–N110": 1.31, "Si82–N110": 3.43}, "bonded_neighbours_Å": {"Si82": "O58 1.60, O86 1.61, O80 1.61, O125 1.64", "N110": "H118 1.01, H114 1.04, C124 1.31", "C124": "N110 1.31, O125 1.35, Mo121 2.21", "O125": "C124 1.35, Si82 1.64"}, "bader_charges_e": {"Si82": 3.36, "N110": -1.3, "C124": 1.06, "O125": -1.45, "sum over the atoms from the gas": -0.53}, "gap_eV": {"r²SCAN+rVV10": 3.36, "HSE06-D3(BJ)": 4.09}, "dipole_e_Å": 0.36}]}], "rates": {"about": "Rates are by transition-state theory, from each named method's energies on r²SCAN+rVV10's structures, with a value for each temperature. The spread is the range of the methods' logarithms. rev-vdW-DF2 and optB88-vdW are close kin, so their agreement shows little. Gases are ideal, with their translation, rigid rotation, symmetry number and spin. Calculated vibrations are r²SCAN+rVV10's harmonic ones, of the whole molecule and of the surface's light atoms that it engages. A small imaginary one counts as real, and any under 50 cm⁻¹ is raised to that. Estimated vibrations come from a rule of ours, which turns a gas's rigid motions into soft vibrations and is fitted to calculated ones, so their prefactors are only typical ones. On 919 calculated states, most of them outside that fit, it misses the free energy's thermal part by 12% on average (about 13-fold in a rate at 280 °C), and by far more with bulky ligands, so it's shifted to match a like calculated state where there is one. Every site is taken to cover 0.2 nm², to match the calculated one, to ignore its neighbours and to trap each molecule that strikes it while it's empty. Desorption follows from that by detailed balance. “At once” marks a constant over kT/h, about 10¹³ s⁻¹, where this theory fails and no spread is given. A reaction's rate is how fast an unreacted site is converted for good, if that were its only reaction. A product can fall back until its by-product leaves, or until a further step uses it up, which is assumed to take a second. Only the time that a site spends unreacted is counted, so a rate can exceed that step's. The rate includes the wait for a molecule, so it can't exceed the collisions, and methods that all reach that limit may still differ on the barrier. Tunnelling, other conformers and a weakly bound molecule's free gliding are left out, so the spread isn't the whole error. These are single steps on an ideal face, and not rates of growth.", "celsius": [150, 250, 350, 450], "gas_pressure_Pa": 10, "log10_collisions_with_a_site_per_second": [4.2, 4.2, 4.1, 4.1], "the_whole_molecule": {"vibrations": "calculated", "entropy_of_adsorption_J_per_mol_K_at_250_C_and_1_bar": -167, "desorption": {"log10_prefactor_per_second_at_250_C": 16.7, "arrhenius_activation_energy_eV_at_250_C": {"r²SCAN+rVV10": 0.41, "optB88-vdW": 0.51, "HSE06-D3(BJ)": 0.45, "ωB97M-V": 0.42}, "log10_rate_constant_per_second": {"r²SCAN+rVV10": [11.8, 12.7, "at once", "at once"], "rev-vdW-DF2": ["at once", "at once", "at once", "at once"], "optB88-vdW": [10.5, 11.7, 12.5, 13.0], "HSE06-D3(BJ)": [11.2, 12.3, 13.0, "at once"], "ωB97M-V": [11.6, 12.6, "at once", "at once"]}}, "log10_share_of_sites_taken_if_it_did_not_react": {"r²SCAN+rVV10": [-7.6, -8.6, -9.2, -9.7], "rev-vdW-DF2": [-9.2, -9.9, -10.4, -10.7], "optB88-vdW": [-6.3, -7.6, -8.4, -9.0], "HSE06-D3(BJ)": [-7.0, -8.1, -8.9, -9.4], "ωB97M-V": [-7.4, -8.4, -9.1, -9.6], "spread": [2.9, 2.3, 2.0, 1.7]}}, "reactions": [{"equation": "Mo(CO)₆ → Mo(CO)₅* + CO", "vibrations": "calculated", "over_its_transition_state_from_the_bound_molecule": {"log10_prefactor_per_second_at_250_C": 12.7, "arrhenius_activation_energy_eV_at_250_C": {"r²SCAN+rVV10": 1.1, "rev-vdW-DF2": 1.07, "optB88-vdW": 1.04, "HSE06-D3(BJ)": 1.12, "ωB97M-V": 1.12}, "log10_rate_constant_per_second": {"r²SCAN+rVV10": [-0.4, 2.1, 3.8, 5.1], "rev-vdW-DF2": [-0.1, 2.4, 4.0, 5.2], "optB88-vdW": [0.3, 2.7, 4.3, 5.5], "HSE06-D3(BJ)": [-0.6, 1.9, 3.7, 4.9], "ωB97M-V": [-0.7, 1.9, 3.6, 4.9], "spread": [1.0, 0.8, 0.7, 0.6]}}, "log10_reverse_rate_constant_per_second": {"r²SCAN+rVV10": [4.6, 6.1, 7.1, 7.8], "rev-vdW-DF2": [5.1, 6.5, 7.4, 8.1], "optB88-vdW": [4.8, 6.3, 7.3, 8.0], "HSE06-D3(BJ)": [4.0, 5.6, 6.7, 7.5], "ωB97M-V": [3.4, 5.1, 6.3, 7.1], "spread": [1.7, 1.4, 1.1, 1.0]}, "desorption_of_its_by_product": "at once", "log10_chance_that_a_colliding_molecule_reacts_before_it_leaves": {"r²SCAN+rVV10": [-12.1, -10.6, -9.5, -8.7], "rev-vdW-DF2": [-13.5, -11.7, -10.4, -9.5], "optB88-vdW": [-10.2, -9.0, -8.2, -7.6], "HSE06-D3(BJ)": [-11.9, -10.4, -9.3, -8.5], "ωB97M-V": [-12.3, -10.7, -9.6, -8.8], "spread": [3.3, 2.7, 2.2, 1.9]}, "log10_rate_per_site_per_second_if_it_were_the_only_reaction": {"r²SCAN+rVV10": [-7.9, -6.4, -5.4, -4.6], "rev-vdW-DF2": [-9.3, -7.6, -6.3, -5.4], "optB88-vdW": [-6.0, -4.9, -4.1, -3.5], "HSE06-D3(BJ)": [-7.7, -6.2, -5.2, -4.5], "ωB97M-V": [-8.1, -6.6, -5.5, -4.7], "spread": [3.3, 2.7, 2.2, 1.9]}}, {"equation": "Mo(CO)₆ → MoC₆O₆(NH₂)*, with what it took from the face in brackets", "note": "By r²SCAN+rVV10 at 350 °C its product mostly falls back, so its rate rests on the assumed further step, and would be higher if that is quicker.", "vibrations": "calculated and estimated", "over_its_transition_state_from_the_bound_molecule": {"log10_prefactor_per_second_at_250_C": 12.7, "log10_rate_constant_per_second": {"r²SCAN+rVV10": [-5.3, -1.9, 0.5, 2.2], "rev-vdW-DF2": [-3.7, -0.6, 1.5, 3.1], "optB88-vdW": [-5.6, -2.1, 0.3, 2.0], "HSE06-D3(BJ)": [-4.9, -1.6, 0.7, 2.4], "ωB97M-V": [-8.2, -4.2, -1.5, 0.5], "spread": [4.5, 3.6, 3.0, 2.6]}}, "log10_rate_per_site_per_second_if_it_were_the_only_reaction": {"r²SCAN+rVV10": [-12.9, -10.4, -9.7, -10.2], "rev-vdW-DF2": [-13.0, -10.8, -10.8, -11.1], "optB88-vdW": [-11.9, -9.7, -9.5, -10.0], "HSE06-D3(BJ)": [-12.0, -9.7, -9.1, -9.6], "ωB97M-V": [-15.6, -12.6, -11.7, -11.9], "spread": [3.7, 2.9, 2.6, 2.3]}}]}, "notes_on_the_results": {"doubts": ["Its top sheet keeps the crystal's tilts. In r²SCAN+rVV10 another pattern of tilts is lower, by 9 meV for each NH₂."]}, "run_times": ["placing of the adsorbate's starts, by geometry alone: 5 s on 4 vCPUs (AMD EPYC).", "relaxations with a learned potential, and not DFT, 2 runs (133 atoms): 3 to 66 s each on one shared H100.", "anneals by molecular dynamics, and relaxations with a learned potential, and not DFT, 3 runs (131 to 133 atoms): 42 to 61 s each on one shared H100.", "search for poses with the learned potential PET-MAD-S 1.6.0 and D3 (133 atoms): 2,077 s on 16 vCPUs (AMD EPYC).", "r²SCAN+rVV10 relaxation, with the learned potential PET-MAD choosing the steps, 13 runs (120 to 133 atoms): 50 to 2,173 s each on 16 vCPUs (AMD EPYC, Intel Xeon).", "r²SCAN+rVV10 single point, with a search for lower electronic states, 14 runs (120 to 133 atoms): 67 to 426 s each on 16 vCPUs (AMD EPYC, Intel Xeon).", "r²SCAN+rVV10 relaxation of a molecule in the DFT code, with the learned potential PET-MAD choosing the steps, 2 runs (2 to 13 atoms): 30 to 85 s each on 8 vCPUs (AMD EPYC).", "r²SCAN+rVV10 single point of a molecule in the DFT code, with a search for lower electronic states, 2 runs (2 to 13 atoms): 46 to 75 s each on 8 vCPUs (AMD EPYC).", "search for the step's paths with the learned potential PET-MAD and D3(BJ) (133 atoms): 4,452 s on 16 vCPUs (AMD EPYC).", "first guesses at the step's saddles with the learned potential PET-MAD and D3(BJ) (133 atoms): 673 s on 16 vCPUs (AMD EPYC).", "searches for saddles and their ends with a learned potential, and not DFT, 3 runs (133 atoms): 60 to 282 s each on one shared H100.", "turning groups about their bonds, with no energies: 4 s on 4 vCPUs (AMD EPYC).", "checks of the proposed structures with the learned potential PET-MAD and D3(BJ) (133 atoms): 314 s on 8 vCPUs (AMD EPYC).", "r²SCAN+rVV10 search for saddles and their ends in the DFT code, with the learned potential PET-MAD choosing the steps, 2 runs (133 atoms): 1,493 to 2,011 s each on 32 vCPUs (AMD EPYC).", "rev-vdW-DF2 single point of a molecule in the DFT code, with a search for lower electronic states, 2 runs (2 to 13 atoms): 15 to 25 s each on 8 vCPUs (AMD EPYC).", "optB88-vdW single point of a molecule in the DFT code, with a search for lower electronic states, 2 runs (2 to 13 atoms): 15 to 25 s each on 8 vCPUs (AMD EPYC, Intel Xeon).", "HSE06-D3(BJ) single point of a molecule in the DFT code, with a search for lower electronic states (13 atoms): 9 s on one H200.", "ωB97M-V single point of a molecule in the DFT code, with a search for lower electronic states (13 atoms): 17 s on one H200.", "HSE06-D3(BJ) single point of a molecule in the DFT code, with a search for lower electronic states (2 atoms): 15 s on 8 vCPUs (Intel Xeon).", "ωB97M-V single point of a molecule in the DFT code, with a search for lower electronic states (2 atoms): 34 s on 8 vCPUs (AMD EPYC).", "rev-vdW-DF2 single point, with a search for lower electronic states, 2 runs (120 to 133 atoms): 40 to 217 s each on 16 vCPUs (AMD EPYC, Intel Xeon).", "optB88-vdW single point, with a search for lower electronic states, 2 runs (120 to 133 atoms): 50 to 134 s each on 16 vCPUs (AMD EPYC, Intel Xeon).", "HSE06-D3(BJ) single point, with a search for lower electronic states, 2 runs (120 to 133 atoms): 200 to 236 s each on 16 vCPUs (AMD EPYC, Intel Xeon).", "ωB97M-V single point, with a search for lower electronic states (120 atoms): 622 s on 16 vCPUs (Intel Xeon).", "rev-vdW-DF2 single points on 4 structures in the DFT code, with a search for lower electronic states (133 atoms): 636 s on 16 vCPUs (Intel Xeon).", "optB88-vdW single points on 4 structures in the DFT code, with a search for lower electronic states (133 atoms): 285 s on 16 vCPUs (Intel Xeon).", "HSE06-D3(BJ) single points on 4 structures in the DFT code, with a search for lower electronic states (133 atoms): 1,241 s on 16 vCPUs (Intel Xeon).", "a run of the DFT code that needed more memory, 2 runs (133 atoms): 476 to 3,532 s each on 16 vCPUs (AMD EPYC).", "ωB97M-V single points on 4 structures in the DFT code, with a search for lower electronic states (133 atoms): 3,038 s on 32 vCPUs (AMD EPYC).", "rev-vdW-DF2 single points on 3 structures in the DFT code, with a search for lower electronic states (133 atoms): 224 s on 16 vCPUs (AMD EPYC).", "optB88-vdW single points on 3 structures in the DFT code, with a search for lower electronic states (133 atoms): 356 s on 16 vCPUs (Intel Xeon).", "HSE06-D3(BJ) single points on 3 structures in the DFT code, with a search for lower electronic states (133 atoms): 1,731 s on 16 vCPUs (Intel Xeon).", "ωB97M-V single points on 3 structures in the DFT code, with a search for lower electronic states (133 atoms): 6,136 s on 16 vCPUs (Intel Xeon).", "r²SCAN+rVV10 force constants by finite differences in the DFT code, 7 runs (120 to 133 atoms): 651 to 3,600 s each on 16 vCPUs (AMD EPYC, Intel Xeon).", "r²SCAN+rVV10 force constants by finite differences in the DFT code, 2 runs (2 to 13 atoms): 88 to 432 s each on 8 vCPUs (AMD EPYC, Intel Xeon).", "ωB97M-V single point, with a search for lower electronic states (133 atoms): 960 s on 32 vCPUs (AMD EPYC)."]}